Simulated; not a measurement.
{"formula": "VSbO4", "space_group": "I4_1md", "property": "surface energy and band edges", "of": {"face": "(1 1 0)", "terminations": ["2 O, with VSb at 0.90 Å beneath it as cut", "2 O, with VSb at 0.90 Å beneath it as cut"]}, "method": {"name": "r²SCAN on a slab, with HSE06 for the band edges that are marked so", "program": "dft", "known_error": "Magnets with a gap are untested, and on ten faces of other crystals ionisation energies were on average 0.8 eV too low in r²SCAN and 0.4 eV off in HSE06, and up to 1.7 and 1.1 too low."}, "notes": ["The slab was started in the crystal's magnetic order, and no other was tried at the face.", "The band edges are the crystal's own, and leave out the face's states in the gap, which either side may hold.", "The moments are sizes, for each element's outermost atoms, however deep those lie. Each is within a sphere whose radius is about 0.4 of its atom's shortest bond, so a change in that bond at the face changes the value by that alone.", "The cut breaks 7.0 Sb–O (2.01 Å) and 7.0 V–O (1.97 Å) bonds per nm², for the two new faces together.", "The slab's two sides end in the same planes, but their atoms may lie differently, so its energy and stress are their means, and any pair of numbers has one for each.", "The slab's atoms weren't shaken in DFT, so any distortion that orders the orbitals at the face may have been missed. In our tests with a U on six faces whose ions have a choice of orbitals, shaking lowered two surface energies, by 12 and 23%.", "The slab is bare and stoichiometric. A learned potential (PET-OMat) chose its cut and starting positions, from which r²SCAN relaxed it, with its middle held. A reconstruction may have been missed.", "The values leave out spin–orbit coupling.", "The remaining notes are on the crystal's structure and ground state.", "r²SCAN can choose the wrong magnetic order, or give one to a crystal that really has none."], "caution": "The crystal's structure or ground state is in some doubt; see the notes after the results.", "structure": {"cell": {"a": 6.517, "c": 6.215}, "sites": [["V", "4a", 0, 0, 0], ["Sb", "4a", 0, 0, 0.4862], ["O", "8b", 0, 0.1923, 0.7371], ["O", "8b", 0, 0.1983, 0.2463]], "relaxed_in": "r²SCAN", "starting_structure": "a calculated one from the Materials Project", "slab": {"atoms": 120, "thickness_A": 23.0, "surface_cell": {"a": 5.56, "b": 10.4, "gamma": 97.7}}}, "values": {"mean_surface_energy_J_per_m2": 1.01, "ionisation_energy_eV": [5.97, 5.48], "electron_affinity_eV": [5.85, 5.36], "ionisation_energy_hse06_eV": [7.43, 6.72], "electron_affinity_hse06_eV": [5.73, 5.02], "filled_surface_states_above_valence_top_eV": 0.17, "mean_tensile_surface_stress_averaged_over_directions_N_per_m": -0.7, "outer_atoms_move_out_from_slab_middle_A": [{"O": {"least": -0.08, "greatest": 0.31}}, {"O": -0.02}], "moment_within_spheres_of_topmost_atoms_μB": [{"V": 0.67}, {"V": 0.06}], "their_moment_within_spheres_in_the_crystal_μB": [{"V": 1.51}, {"V": 1.51}]}, "ground_state": {"method": "r²SCAN", "program": "dft", "energy_above_hull_meV_per_atom": 0, "magnetic_order": "ferromagnetic"}, "notes_on_the_results": {"notes": ["Relaxing doubles the face's cell.", "The remaining notes are on the crystal's structure and ground state.", "The gap depends on the magnetic order: on the k-points of the final runs in r²SCAN, an order with opposed spins at +2.3 meV per V has a gap about 0.3 eV wider than the given order's.", "Without a U, the gap in r²SCAN of a compound with moments on an open d shell can be several times too narrow."]}, "run_times": {"this_property": ["The learned potential PET-OMat, first guess at the structure, which DFT may not use (12 atoms): 10 s on 4 vCPUs (AMD EPYC).", "The learned potential PET-OMat, screening and relaxations of candidate slabs, 4 runs (at most 96 atoms): from 95 s (1 face) to 6.7 min (13 faces) on 16 vCPUs, summing to 14 min.", "r²SCAN relaxation in a fixed cell, 7 runs (spin-polarised, cell with vacuum): from 88 s (48 atoms, 16 k-points, 8 steps) to 11 min (120 atoms, 12 k-points, 9 steps) on 16 vCPUs (AMD EPYC), summing to 43 min.", "r²SCAN relaxation in a fixed cell (120 atoms, 28 k-points, spin-polarised, cell with vacuum, 6 steps): 9.5 min on 32 vCPUs (AMD EPYC).", "r²SCAN single point, 12 runs (spin-polarised): from 41 s (24 atoms, 144 k-points) to 12 min (24 atoms, 900 k-points) on 16 vCPUs (AMD EPYC), summing to 45 min.", "r²SCAN single point, 2 runs (120 atoms, 60 k-points, spin-polarised, cell with vacuum): 13 to 17 min each on 32 vCPUs (AMD EPYC).", "r²SCAN single point, 2 runs (spin-polarised): 56 s (12 atoms, 275 k-points) and 86 s (24 atoms, 144 k-points) on 4 vCPUs (Intel Xeon 6975P-C).", "r²SCAN single point with band energies, 2 runs (spin-polarised, cell with vacuum): 5.1 min (72 atoms, 81 k-points, bands at 16 k-points) and 17 min (120 atoms, 18 k-points, bands at 22 k-points) on 16 vCPUs.", "r²SCAN single point with band energies, 2 runs (12 atoms, bands at 1 k-point, spin-polarised): 11 s (4×4×4 k-mesh) and 14 s (192 k-points) on 4 vCPUs (AMD EPYC).", "r²SCAN single point with band energies (120 atoms, 60 k-points, bands at 22 k-points, spin-polarised, cell with vacuum): 14 min on 32 vCPUs (AMD EPYC).", "HSE06 single point (12 atoms, 4×4×4 k-mesh, spin-polarised): 23 s on 16 vCPUs (AMD EPYC).", "HSE06 single point, 3 runs (spin-polarised, cell with vacuum): from 7.2 min (72 atoms, 6 k-points) to 19 min (48 atoms, 16 k-points) on 16 vCPUs (AMD EPYC), summing to 40 min.", "Together these used 72 vCPU-hours.", "These runs were for 3 cuts of its faces together."]}}